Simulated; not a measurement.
{"formula": "Ni2P", "space_group": "P-62m", "property": "dilute substitutional solute", "of": {"solute": "Sn"}, "method": {"name": "r²SCAN supercell, relaxed in a fixed cell and corrected for its strain", "program": "dft", "known_error": "In pure non-magnetic metals, plain r²SCAN missed 22 measured heats of solution by 0.13 eV on average and up to 0.5, 32 changes of volume by 0.6 Å³ and up to 3.8, with transition metals' the worst, and 18 bindings with a vacancy by 0.07 eV and up to 0.2, and all three heats at saturation were 0.3 to 0.7 eV too high; no compound was checked."}, "notes": ["One atom of Sn took the place of one of P or Ni in a supercell of 81 atoms that repeats every 10.1 Å, and the atoms were relaxed in the fixed cell. Each of four unlike sites was calculated.", "An element's sites are numbered in the order in which the structure lists them.", "The remaining notes are on the crystal's structure and ground state.", "A real form can lie above another if it is made at high pressure or temperature. DFT can also misrank two forms, as r²SCAN puts rutile above anatase, and hcp Co above bcc."], "values": {"replaces": "P", "site": ["P", "2d", "1/3", "2/3", 0.5], "heat_of_solution_from_its_element_eV": 0.92, "chemical_potential_of_the_replaced_atom_for_that_heat_from_its_element_eV": -0.6, "heat_of_solution_at_saturation_eV": 1.02, "change_of_volume_Å3_per_solute_atom": 10.2}, "structure": {"cell": {"a": 5.809, "c": 3.353}, "sites": [["Ni", "3f", 0.4009, 0, 0], ["Ni", "3g", 0.7412, 0, 0.5], ["P", "1a", 0, 0, 0], ["P", "2d", "1/3", "2/3", 0.5]], "relaxed_in": "r²SCAN", "starting_structure": "a measured one from the Crystallography Open Database"}, "ground_state": {"method": "r²SCAN", "program": "dft", "energy_above_hull_meV_per_atom": 33, "magnetic_order": "none"}, "notes_on_the_results": {"notes": ["Its heat of solution on P2 is 0.92 eV, counted from grey Sn (space group Fd-3m). That is for the growth of the host that favours the solute most, with a chemical potential, counted from the element at 0 K, of −0.60 eV for P, in equilibrium with solid Ni₁₁P₈ (structure by analogy) and solid Ni₁₂P₅ from the Materials Project. The heat would be 1.42 eV on P1, 3.05 eV on Ni1 and 4.34 eV on Ni2, in the growth that favours each. At saturation the heat on P2 is 1.02 eV, with chemical potentials, counted from the elements at 0 K, of −0.10 eV for Sn and −0.60 eV for P, in equilibrium with solid Ni₁₁P₈ (structure by analogy), solid Ni₁₂P₅ from the Materials Project and solid Ni₂SnP from the Materials Project. That heat depends on how stable solid Ni₁₁P₈ really is, for which only a predicted structure was used. The higher the heat at saturation, the less dissolves. r²SCAN puts grey tin about 0.1 eV too low beside the metal, which raises a heat that is counted from it.", "With the Sn on P2, relaxing moves the nearest atoms: 9 Ni by 0.19 Å outwards on average. The Sn stays on the site, and as nearest neighbours has 9 Ni at 2.40 to 2.62 Å. By the cell's stress and the host's bulk modulus, each atom of Sn would swell the crystal by 10.2 Å³, or 93% of a mean atom's volume. For the fixed cell's strain, 0.05 eV has been taken off its energy there. For a large misfit, larger cells changed the heats by up to 0.2 eV in our three tests, and may change them by more. This state has no moments, and no run started with one on the solute.", "On P1 the Sn would change the volume by +11.1 Å³, and has 9 Ni at 2.46 to 2.52 Å. On Ni1 it would change the volume by +15.4 Å³, and has 6 Ni at 2.61 to 2.73 Å and 5 P at 2.62 to 2.69 Å. On Ni2 it would change the volume by +20.1 Å³, and has 4 P at 2.44 to 2.58 Å and 8 Ni at 2.71 to 2.89 Å.", "No site between the atoms was calculated. Each cell was relaxed again after the Sn had been pushed 0.3 Å off its place, so that no symmetry could hold it. That gained no more than 0.02 eV. A lower form may still have been missed. Zero-point motion and the entropy of vibrations are left out.", "The remaining notes are on the crystal's structure and ground state.", "The crystal lies 33 meV per atom above another structure of this formula, one from Alexandria in space group Fm-3m."]}, "run_times": {"this_property": ["Choice of a supercell: 2 s on 16 vCPUs (AMD EPYC).", "r²SCAN single point, 3 runs (9 atoms, 1,944 k-points): 27 to 33 s each on 4 vCPUs (AMD EPYC), summing to 88 s.", "r²SCAN single point, 8 runs (81 atoms): from 58 s (3×3×3 k-mesh, spin-polarised) to 5.4 min (6×6×6 k-mesh) on 16 vCPUs (AMD EPYC), summing to 20 min.", "r²SCAN relaxation in a fixed cell, 12 runs (81 atoms, 3×3×3 k-mesh): from 45 s (6 steps) to 2.2 min (5 steps) on 16 vCPUs (AMD EPYC), summing to 16 min.", "Together these used 9.6 vCPU-hours.", "Its runs, timed or not, include those on the perfect crystal, but not any shared ones behind its elements' energies and its competing phases."]}}